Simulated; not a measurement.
{"formula": "Cu2GaBS4", "space_group": "I-4", "property": "point defect", "of": {"defect": "Si on Ga's site"}, "method": {"name": "DD-RSH-CAM supercell at one k-point, with the atoms held where r²SCAN left them after a search in PBEsol, and corrected for its size", "program": "VASP 6.6.1, with our DFT code for the band gap and the permittivities, and pydefect 0.10.1 for the correction", "known_error": "Seventeen donors' levels were 0.19 eV from measured ones on average, but the six deeper than 0.1 eV were 0.4 off and the worst 1.7."}, "notes": ["Charges from +1 to −3 were calculated, in a supercell of 48 atoms whose images lie 9.5 Å apart. There, at one mean-value k-point, away from Γ, VASP relaxed 20 defect structures with PBEsol, and then, with r²SCAN, the best at each charge that the defect held. A relaxation stops, often at its first step in the second functional, once it is predicted to gain under 4 meV more in the first or 8 meV in the second, and that gain is counted. One that runs out of steps may have up to 50 meV left. The size correction (after Kumagai and Oba) uses a static permittivity of 9.4 to 9.7 by axis.", "Only the nearest neighbours are listed, so longer bonds may be left out.", "The remaining notes are on the crystal's structure and ground state.", "r²SCAN puts Cu's and Ag's filled d levels too high, so such a compound's gap is typically 0.6 to 1.1 eV too narrow, and can close."], "caution": "Some of these results are doubtful; see the notes after them.", "values": {"host_band_gap_eV": 3.54, "stable_charges": [1, -1, -3], "further_charges_may_be_stable": true, "transition_levels": [{"charges": "+1/-1", "above_valence_band_eV": 2.56, "below_conduction_band_eV": 0.97}, {"charges": "-1/-3", "above_valence_band_eV": 3.33, "below_conduction_band_eV": 0.2}]}, "structure": {"cell": {"a": 5.138, "c": 9.851}, "sites": [["Cu", "2a", 0, 0, 0], ["Cu", "2c", 0, 0.5, 0.25], ["Ga", "2b", 0, 0, 0.5], ["B", "2d", 0, 0.5, 0.75], ["S", "8g", 0.2185, 0.2778, 0.8627]], "relaxed_in": "r²SCAN", "starting_structure": "a calculated one from the Open Quantum Materials Database"}, "ground_state": {"method": "r²SCAN", "program": "our DFT code", "energy_above_hull_meV_per_atom": 9, "magnetic_order": "none"}, "notes_on_the_results": {"notes": ["VASP then ran DD-RSH-CAM on five of the defect's structures and on the perfect cell, with the atoms held. Those are the states that were stable in r²SCAN or might become so, and the hybrid hasn't tested any other charge. The valence-band top is the perfect cell's highest level, moved by r²SCAN's step from its k-point to the true top, and the gap of 3.5 eV is DD-RSH-CAM's by our DFT code. DD-RSH-CAM's share of exact exchange falls from 100% at short range to 13% at long range, which is the inverse of the crystal's electronic permittivity, and is half way between at 0.4 Å. In our tests DD-RSH-CAM gives Cu₂O its measured gap, but makes those of CuCl, CuBr and CuI 0.5 to 0.8 eV too wide.", "As the Fermi level rises through the gap, the defect's charge goes from +1 to −1, then −3. (+1/−1) lies 2.56 eV above the valence-band top and 0.97 eV below the conduction-band bottom. It takes more than one electron at once, but there the charge 0 lies 0.10 eV higher, so near that a negative U isn't shown. (−1/−3) lies 3.33 eV above the valence-band top and 0.20 eV below the conduction-band bottom. It takes more than one electron at once (negative U), and there the charge −2 lies 0.27 eV higher.", "Counting from the valence-band top, the study from r²SCAN's energies, in HSE06's gap of 3.1 eV, has (+1/−1) at 2.13 eV; (−1/−3) at 2.89 eV. That puts (+1/−1) 0.95 eV and (−1/−3) 0.19 eV below HSE06's conduction-band bottom.", "At a charge of +1, it has 4 S at 2.18 Å, where Ga had 4 S at 2.29 Å. At a charge of −1, it has 3 S at 2.26 to 2.30 Å and 2 Cu at 2.39 to 2.56 Å, where Ga had 4 S at 2.29 Å (of which 1 S is now 3.42 Å away), and lies 1.3 Å off the site. At a charge of −3, it has 3 S at 2.19 to 2.46 Å and 1 Cu at 2.28 Å, where Ga had 4 S at 2.29 Å (of which 1 S is now 3.64 Å away), and lies 1.6 Å off the site, and one Ga atom has moved 1.4 Å towards the defect's site.", "At a charge of −3 at least one starting structure didn't settle, or rearranged the whole cell, and is left out. That near the conduction-band bottom, and at so high a charge, (−1/−3) may not lie in the gap at all, given the error of the correction for the cell's size."]}, "run_times": {"this_property": ["Our DFT code, r²SCAN DFPT permittivity and Born charges with their ground state (8 atoms, 128 k-points, further k-points of its own for the field's response): 11 s on 16 vCPUs (AMD EPYC).", "Our DFT code, RPA@r²SCAN dielectric matrix at one q-point with its ground state (8 atoms, 9 k-points, 1,167 empty bands, 150 eV screening cutoff): 26 s on 16 vCPUs (AMD EPYC).", "Our DFT code, DD-RSH-CAM single point (8 atoms, 75 k-points): 32 s on 16 vCPUs (AMD EPYC).", "Our DFT code, DD-RSH-CAM's screened stand-in single point with band energies (8 atoms, 75 k-points, bands at 5 k-points): 57 s on 16 vCPUs (AMD EPYC).", "Our DFT code, r²SCAN single point (8 atoms, 75 k-points): 9 s on 4 vCPUs (AMD EPYC).", "Our DFT code, HSE06 single point with band energies (8 atoms, 75 k-points, bands at 5 k-points): 46 s on 16 vCPUs (AMD EPYC).", "Our DFT code, r²SCAN single point with band energies (8 atoms, 128 k-points, bands at 4 k-points): 9 s on 4 vCPUs (AMD EPYC).", "Our DFT code, r²SCAN DFPT Γ-point phonons, permittivity and Born charges with their ground state (8 atoms, 128 k-points, further k-points of its own for the field's response): 21 s on 16 vCPUs (AMD EPYC).", "pydefect, finite-size charge corrections, 25 runs: 2 to 3 s each on 4 vCPUs (AMD EPYC), summing to 63 s.", "Its runs, timed or not, include those on the perfect crystal, and the semilocal search for the defect's structures."]}}